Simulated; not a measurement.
{"formula": "Fe2MnAl", "space_group": "I4mm", "property": "lattice thermal conductivity", "of": {"temperature_K": 300}, "method": {"name": "the phonons' Boltzmann equation by relaxation times, with three-phonon and isotope scattering but none by electrons or spins, and wave-like tunnelling between branches, on forces from r²SCAN", "program": "The DFT code and phono3py 4.13, with our own scripts for the force constants", "known_error": "In our tests near 300 K, some in PBEsol, crystals that were too anharmonic for this method or had imaginary modes came out at 0.3 to 4 times the measured value."}, "notes": ["The crystal is taken as perfectly ordered, and any mixing of its elements on one kind of site, as in a solid solution, would usually lower the conductivity, and greatly if their masses differ widely.", "Wavevectors q are in the reciprocal axes of the conventional cell.", "The remaining notes are on the crystal's structure and ground state.", "r²SCAN puts the magnetic metals Cr, Fe and Co too low in energy beside many of their compounds, so one that has been made can seem unstable, most of all where that element is among its competing phases.", "A non-collinear magnetic order, of which none was calculated, may be lower.", "r²SCAN can give a metal moments that are too large, or that the real one lacks, and can choose the wrong order."], "caution": "Some of these results are doubtful; see the notes after them.", "values": {"conductivity_W_per_m_K": null}, "structure": {"cell": {"a": 3.622, "c": 7.716}, "sites": [["Fe", "4b", 0, 0.5, 0], ["Mn", "2a", 0, 0, 0.2472], ["Al", "2a", 0, 0, 0.7484]], "relaxed_in": "r²SCAN", "starting_structure": "a calculated one from the Materials Project"}, "ground_state": {"method": "r²SCAN", "program": "dft", "energy_above_hull_meV_per_atom": 80, "magnetic_order": "antiferromagnetic"}, "notes_on_the_results": {"notes": ["The conductivity isn't settled, since the fitted force constants give imaginary phonons, among them one of 20i cm⁻¹ at q = (1/6, 1/6, 0) (in the Brillouin zone of I4mm), with 55% of its kinetic energy on Fe, 30% on Mn and 15% on Al, so the crystal may be unstable at 0 K in this method, though the fit's error can be as large in a soft mode.", "With the imaginary modes simply left out, phono3py gives 11 W/(m K) at 300 K, as a mean over directions, with principal values from 8.1 to 12. That is by relaxation times and tunnelling, and without four-phonon scattering. It may be far off, and counts as no value. In our test in DFT, five real crystals with modes of up to 110i cm⁻¹ came out at 0.3 to 1.9 times their measured conductivities.", "As calculated, the crystal has no gap, or one of under 0.1 eV. Heat that electrons carry, which is most of a good metal's, is left out, and so is their scattering of phonons. Heat that the spins carry is left out, and so is their scattering of phonons.", "A separate calculation of its harmonic spectrum, by frozen waves, found no imaginary mode at its own wavevectors.", "The remaining notes are on the crystal's structure and ground state.", "The crystal's structure is within 0.1 Å of space group I4/mmm.", "The crystal's relaxation began in space group Fm-3m with 4 atoms in the primitive cell, and didn't keep that symmetry.", "Another structure of this formula, one from the Materials Project in space group F-43m, lies 71 meV per atom below the crystal."]}, "run_times": {"this_property": ["Drawing of randomly displaced supercells: 1 s on 4 vCPUs (Intel Xeon).", "r²SCAN single point, 94 runs (spin-polarised): from 44 s (24 atoms, 45 k-points) to 8.7 min (40 atoms, 100 k-points) on 16 vCPUs, summing to 4.0 h.", "phono3py, harmonic phonons, after a fit of force constants to given forces (4 atoms, 4,046 q-points): 9 s on 16 vCPUs (AMD EPYC).", "phono3py, phonon Boltzmann transport by relaxation times with three-phonon scattering, after a fit of force constants to given forces (4 atoms, 4,046 q-points): 2.6 min on 16 vCPUs (AMD EPYC).", "Together these used 65 vCPU-hours."]}}